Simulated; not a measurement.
{"formula": "BaSn3S4", "space_group": "Cmcm", "property": "Bader charges", "method": {"name": "r²SCAN+rVV10, with Bader's analysis of the density", "program": "our DFT code", "known_error": "In our tests on over 100 crystals, our DFT code's and VASP's mean charges of an element differed by 0.01 e in the median, and by about 0.3 e at most, in perchlorates, where our DFT code's match a calculation with all the electrons."}, "notes": ["Sites are numbered by element in the order of the structure's list, and are given only where an element's atoms differ by 0.05 e or more.", "A Bader charge is not an oxidation state: in a salt it's usually smaller, and in an alloy it also counts how the atoms share the space.", "Our own script averages the atoms' charges, and gives any maximum of the density on a bond between two like atoms of a non-metal or metalloid to those atoms.", "The values leave out spin–orbit coupling."], "caution": "The crystal's structure or ground state is in some doubt; see the notes after the results.", "structure": {"cell": {"a": 9.304, "b": 8.167, "c": 11.804}, "sites": [["Ba", "4c", 0, 0.1873, 0.25], ["Sn", "4c", 0, 0.7292, 0.25], ["Sn", "8e", 0.2989, 0, 0], ["S", "8f", 0, 0.2778, 0.5061], ["S", "8g", 0.1969, 0.5101, 0.25]], "relaxed_in": "r²SCAN+rVV10", "starting_structure": "a calculated one from the Open Quantum Materials Database"}, "values": {"mean_charges_e": {"Ba": 1.5, "Sn": 1.0, "S": -1.12}, "charges_of_unlike_sites_e": {"S1": -1.1, "S2": -1.15}, "mean_basin_volumes_Å3": {"Ba": 27.1, "Sn": 26.0, "S": 29.8}}, "ground_state": {"method": "r²SCAN+rVV10", "program": "our DFT code", "energy_above_hull_meV_per_atom": 60, "magnetic_order": "none"}, "notes_on_the_results": {"notes": ["The remaining notes are on the crystal's structure and ground state.", "Another structure of this formula, one from the Materials Project in space group Pm, lies 17 meV per atom below the crystal.", "In r²SCAN+rVV10, a gap as narrow as this crystal's is often half the real one, or less."]}, "run_times": {"this_property": ["Our DFT code, r²SCAN+rVV10 single point with Bader charges (16 atoms, 96 k-points): 12 s on 16 vCPUs (AMD EPYC)."]}}